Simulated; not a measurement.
{"formula": "BaAgAuGeS4", "space_group": "C2", "property": "second-order optical susceptibility", "method": {"name": "r²SCAN perturbation theory to third order, for the electrons at low frequency with the ions held, on the structure from r²SCAN+rVV10", "program": "The DFT code, with our own scripts for the figures over directions", "known_error": "In our tests on CdTe, ZnGeP₂, GaAs and ZnO, whose gaps in r²SCAN are under 1.5 eV, the largest entries were 1.2, 1.2, 1.35 and 3.2 times those measured with infrared light (ZnO's by Zu et al., arXiv:2304.14532), and a smaller entry was far rougher."}, "notes": ["The response has local fields but no excitons, and keeps r²SCAN's own gap, which is about 0.9 eV on its k-mesh, though a mesh can miss the band edges.", "d is half of χ⁽²⁾, in Voigt's notation with x along a, y along b and z normal to both. Symmetry, and Kleinman's at low frequency, gives the entries that aren't listed, and all change sign in the inverted crystal.", "A powder's d is Kurtz and Perry's root mean square over orientations, which ignores phase matching. The largest d is a size, without its sign.", "The values leave out spin–orbit coupling.", "The remaining notes are on the crystal's structure and ground state.", "r²SCAN+rVV10 puts Cu's and Ag's filled d levels too high, so such a compound's gap is typically 0.6 to 1.1 eV too narrow, and can close."], "values": {"powder_d_pm_per_V": 18.4, "largest_d_with_pump_and_harmonic_polarised_alike_pm_per_V": 33.0, "light_polarised_for_that_d": "at θ = 38° from z and φ = 91° from x", "d_pm_per_V": {"d23": -26.7, "d22": -10.1, "d16": 5.99, "d14": 0.38}, "refractive_indices_for_light_polarised": {"along b": 2.384, "at θ = 46° from z and φ = 0° from x": 2.483, "at θ = 44° from z and φ = 180° from x": 2.616}, "miller_ratio_pm_per_V": 0.129}, "structure": {"cell": {"a": 9.522, "b": 8.074, "c": 6.59, "beta": 130.75}, "sites": [["Ag", "2a", 0, 0, 0], ["Ba", "2b", 0, 0.3073, 0.5], ["Au", "2a", 0, 0.6407, 0], ["Ge", "2b", 0, 0.8124, 0.5], ["S", "4c", 0.1765, 0.6514, 0.8682], ["S", "4c", 0.1816, 0.9718, 0.486]], "relaxed_in": "r²SCAN+rVV10", "starting_structure": "a calculated one from the Open Quantum Materials Database"}, "ground_state": {"method": "r²SCAN+rVV10", "program": "dft", "energy_above_hull_meV_per_atom": 10, "magnetic_order": "none"}, "notes_on_the_results": {"notes": ["Miller's ratio is the powder's d over the cube of the mean linear susceptibility. The run bounds its own numerical error at 0.01 pm/V in an entry of d."]}, "run_times": {"this_property": ["r²SCAN DFPT Raman tensors and χ⁽²⁾ with their ground state (8 atoms, 4×4×4 k-mesh, 448-point k-mesh for the density and further k-points of its own for the field's response): 7.2 min on 16 vCPUs (AMD EPYC)."]}}